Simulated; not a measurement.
{"formula": "YIrGa4", "space_group": "Cmcm", "property": "relaxed structure and formation energy", "method": {"name": "r²SCAN", "program": "dft", "known_error": "On alloys and other crystals with few anions or none in our tests, it missed measured formation enthalpies by 0.05 eV per atom and volumes by 1.5% on average. Its competing phases and elements may have used any of our builds. Put on one zero, their energies agreed within 0.13 meV per atom in nine of ten, but about one magnetic run in fifty ended in another state."}, "notes": ["A learned potential took the relaxation's first steps, and DFT finished it. No distortion of lower symmetry was looked for, except any that an order of spins or orbitals brings, so the crystal may be unstable against one.", "The values with spin–orbit coupling rest on a further run, with no atom moved. All the others leave it out.", "The hull is built from a list of measured and predicted phases of these elements, in the same method. Most of those were relaxed by a learned potential and then loosely by DFT, which in a few left the potential's cell as it was.", "In our tests the cohesive energies of 22 transition metals missed by 0.4 eV per atom on average, and a compound carries its elements' errors in proportion.", "The states at the Fermi level are averaged over about 0.1 eV.", "A label such as Ga1 counts that element's sites, in the structure's order.", "The formation energy is relative to hcp Y (ferromagnetic in r²SCAN, unlike the real metal; the moments lower that metal by about 40 meV per Y atom), fcc Ir and α-Ga.", "Our list of phases has no other structure of this formula, so none was compared."], "values": {"formation_energy_eV_per_atom": -0.648, "energy_above_hull_meV_per_atom": 63, "cohesive_energy_eV_per_atom": 4.42, "band_gap_eV": 0.0, "states_at_fermi_level_per_eV_per_atom": 0.27, "unenhanced_sommerfeld_coefficient_mJ_per_K2_per_mol_of_atoms": 0.64, "density_g_per_cm3": 8.64, "volume_Å3_per_atom": 17.93, "magnetic_order": "none", "formation_energy_with_spin_orbit_eV_per_atom": -0.643, "band_gap_with_spin_orbit_eV": 0.0, "states_at_fermi_level_with_spin_orbit_per_eV_per_atom": 0.28, "dimensions_of_bonding": 3, "is_polar": false, "nearest_neighbours_Å": {"Ir–Ga": 2.43, "Ga–Ga": 2.65, "Y–Ga": 2.89}, "neighbours": {"Y": "13 Ga at 2.89 to 3.44 Å and 2 Ir at 3.20 Å", "Ir": "7 Ga (1 at 2.43, 2 at 2.50 and 4 at 2.56 Å) and 2 Y at 3.20 Å", "Ga1": "8 Ga (2 at 2.81, 4 at 2.85 and 2 at 3.30 Å) and 4 Y at 3.30 Å [distorted cuboctahedron]", "Ga2": "1 Ir at 2.43 Å, 8 Ga (4 at 2.85 and 4 at 3.09 Å) and 3 Y (1 at 2.89 and 2 at 3.44 Å)", "Ga3": "3 Ir (1 at 2.50 and 2 at 2.56 Å), 6 Ga at 2.65 to 3.09 Å and 3 Y (2 at 3.02 and 1 at 3.29 Å)"}, "lowest_mixture_of_other_formulas": [{"formula": "Y2Ir3Ga9", "space_group": "Cmcm", "share_of_atoms": 0.518, "formation_energy_eV_per_atom": -0.739, "structure_is_from": "the Materials Project"}, {"formula": "Y4Ir3Ga16", "space_group": "P4/mmm", "share_of_atoms": 0.426, "formation_energy_eV_per_atom": -0.671, "structure_is_by_analogy": true}, {"formula": "YGa2", "space_group": "P6/mmm", "share_of_atoms": 0.056, "formation_energy_eV_per_atom": -0.773, "structure_is_from": "the Materials Project"}], "energy_above_that_mixture_meV_per_atom": 63}, "structure": {"cell": {"a": 4.217, "b": 15.465, "c": 6.6}, "sites": [["Y", "4c", 0, 0.3754, 0.25], ["Ir", "4c", 0, 0.7199, 0.25], ["Ga", "4a", 0, 0, 0], ["Ga", "4c", 0, 0.5625, 0.25], ["Ga", "8f", 0, 0.1808, 0.0493]], "relaxed_in": "r²SCAN", "before_relaxation": {"source": "a calculated one from the Open Quantum Materials Database", "space_group": "Cmcm", "cell": {"a": 4.267, "b": 15.581, "c": 6.607}, "sites": [["Y", "4c", 0, 0.3742, 0.25], ["Ir", "4c", 0, 0.719, 0.25], ["Ga", "4a", 0, 0, 0], ["Ga", "4c", 0, 0.5612, 0.25], ["Ga", "8f", 0, 0.1802, 0.0484]]}}, "notes_on_the_results": {"notes": ["No lower state came from starting with parallel or opposed spins."]}, "run_times": {"relaxation_and_ground_state": ["The learned potential PET-MAD, first guess at the structure, which DFT may not use (12 atoms): 10 s on 4 vCPUs (AMD EPYC).", "r²SCAN single point, 8 runs (12 atoms): from 12 s (200 k-points, light settings) to 28 s (162 k-points, spin-polarised, light settings) on 4 vCPUs (AMD EPYC), summing to 2.4 min.", "r²SCAN single point, 5 runs: from 11 s (12 atoms, 480 k-points) to 39 s (24 atoms, 96 k-points, spin-polarised, light settings) on 16 vCPUs (AMD EPYC), summing to 2.1 min.", "r²SCAN relaxation, 2 runs (12 atoms): 14 s (200 k-points, 5 steps) and 18 s (480 k-points, 4 steps) on 16 vCPUs (AMD EPYC).", "r²SCAN single point with band energies (12 atoms, 240 k-points, bands at 217 k-points): 13 s on 16 vCPUs (AMD EPYC).", "r²SCAN single point with density of states (12 atoms, 135 k-points, 1,080-point k-mesh for the density of states): 11 s on 16 vCPUs (AMD EPYC).", "r²SCAN+SOC single point with density of states (12 atoms, 135 k-points, 1,080-point k-mesh for the density of states): 47 s on 16 vCPUs (AMD EPYC).", "Together these used 71 vCPU-minutes."]}}